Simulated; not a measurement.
{"formula": "SrNi4Ga6", "space_group": "P-6m2", "property": "Bader charges", "method": {"name": "r²SCAN, with Bader's analysis of the density", "program": "our DFT code", "known_error": "In our tests on over 100 crystals, our DFT code's and VASP's mean charges of an element differed by 0.01 e in the median, and by about 0.3 e at most, in perchlorates, where our DFT code's match a calculation with all the electrons."}, "notes": ["Sites are numbered by element in the order of the structure's list, and are given only where an element's atoms differ by 0.05 e or more.", "A Bader charge is not an oxidation state: in a salt it's usually smaller, and in an alloy it also counts how the atoms share the space.", "Our own script averages the atoms' charges, and gives any maximum of the density on a bond between two like atoms of a non-metal or metalloid to those atoms.", "Electrons between the atoms, as in an electride, count as an atom's unless the density has a maximum there."], "structure": {"cell": {"a": 6.952, "c": 3.964}, "sites": [["Sr", "1a", 0, 0, 0], ["Ni", "1c", "1/3", "2/3", 0], ["Ni", "3k", 0.786, 0.214, 0.5], ["Ga", "3j", 0.5345, 0.4655, 0], ["Ga", "3k", 0.2011, 0.7989, 0.5]], "relaxed_in": "r²SCAN", "starting_structure": "a calculated one from the Alexandria database"}, "values": {"mean_charges_e": {"Sr": 1.34, "Ni": -0.54, "Ga": 0.13}, "charges_of_unlike_sites_e": {"Ni1": -0.71, "Ni2": -0.48, "Ga1": 0.21, "Ga2": 0.06}, "mean_basin_volumes_Å3": {"Sr": 17.2, "Ni": 14.4, "Ga": 15.2}}, "ground_state": {"method": "r²SCAN", "program": "our DFT code", "energy_above_hull_meV_per_atom": 81, "magnetic_order": "none"}, "run_times": {"this_property": ["Our DFT code, r²SCAN single point with Bader charges (11 atoms, 637 k-points): 67 s on 4 vCPUs (Intel Xeon)."]}}